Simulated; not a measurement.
{"formula": "Th2Re2Si2C", "space_group": "C2/m", "property": "Seebeck coefficient against doping and temperature", "of": {"carriers": "holes"}, "method": {"name": "Boltzmann equation at a constant relaxation time, on r²SCAN's bands with spin–orbit coupling", "program": "The DFT code and BoltzTraP2 26.3.1", "known_error": "In our tests on six undoped semimetals at 300 K, it had the wrong sign in four, and missed the measured coefficients by 9 to 177 μV/K. In later tests with the DFT code on ScAs and WSi₂, whose bands overlap by over 1 eV, it had the right signs, and missed their small coefficients by up to 7 μV/K. Our only test on a doped crystal whose bands overlap by over 0.1 eV in r²SCAN was Cu₃SbSe₄, which is really a semiconductor, and there it missed measured coefficients by up to 340 μV/K."}, "notes": ["BoltzTraP2 interpolated the bands from 619 k-points that symmetry leaves distinct, and misses further points near the edges by about 1 meV.", "Each mass is that of one parabolic band with as many holes and the same conductivity or Seebeck coefficient. Those are of the holes alone, and count the undoped crystal's own among them.", "The values without an axis are for grains of all orientations side by side. In so low a symmetry the axes are the conductivity's principal ones, which are found anew at each doping and temperature.", "While one sign of carrier conducts, the coefficient depends on how the relaxation time changes with energy, and not on its length. The second set of values has scattering in proportion to the density of states, which in doped crystals missed measurements by more, nearly always falling short, and sometimes had the wrong sign. Among undoped semimetals it had the measured sign in CoSi, NbP, NbAs, TaAs and ScAs, but on r²SCAN's bands not in Fe₂VAl.", "Doping only moves the Fermi level in the static crystal's bands, which is crude at 10²¹ per cm³. Phonon drag and polarons are left out, and whether the crystal can be so doped or so heated isn't calculated."], "caution": "Some of these results are doubtful; see the notes after them.", "structure": {"cell": {"a": 11.156, "b": 4.236, "c": 7.018, "beta": 128.49}, "sites": [["Th", "4i", 0.4381, 0, 0.1736], ["Re", "4i", 0.2065, 0, 0.3075], ["Si", "4i", 0.1608, 0, 0.6076], ["C", "2a", 0, 0, 0]], "relaxed_in": "r²SCAN", "starting_structure": "a calculated one from the Open Quantum Materials Database"}, "values": {"net_doping_per_cm3": [1e+18, 1e+19, 1e+20, 1e+21], "seebeck_coefficient_microvolt_per_K": {"300 K": [-9, -8, -5, 18], "600 K": [-9, -9, -6, 22], "900 K": [-7, -6, -4, 21]}, "seebeck_coefficient_with_scattering_by_density_of_states_microvolt_per_K": {"300 K": [16, 15, 13, 8], "600 K": [13, 13, 13, 14], "900 K": [10, 10, 10, 11]}, "seebeck_coefficient_by_axis_microvolt_per_K": {"best conducting": {"300 K": [-15, -14, -10, 17], "600 K": [-17, -17, -14, 17], "900 K": [-20, -20, -17, 9]}, "second": {"300 K": [-25, -25, 20, 30], "600 K": [-42, -42, -40, 55], "900 K": [-48, -48, -47, 76]}, "third": {"300 K": [18, 18, -22, 2], "600 K": [42, 43, 44, -13], "900 K": [62, 62, 64, -28]}}, "conductivity_over_relaxation_time_1e18_per_ohm_m_s": {"300 K": [46, 46, 46, 51], "600 K": [52, 52, 52, 55], "900 K": [59, 59, 59, 61]}, "conductivity_over_relaxation_time_by_axis_1e18_per_ohm_m_s": {"best conducting": {"300 K": [66, 66, 65, 71], "600 K": [75, 75, 74, 76], "900 K": [84, 84, 83, 83]}, "second": {"300 K": [37, 37, 36, 48], "600 K": [42, 42, 41, 51], "900 K": [48, 48, 47, 56]}, "third": {"300 K": [36, 36, 36, 33], "600 K": [40, 40, 40, 37], "900 K": [45, 45, 46, 42]}}, "undoped_seebeck_coefficient_microvolt_per_K": {"300 K": -9, "600 K": -9, "900 K": -7}, "undoped_seebeck_coefficient_with_scattering_by_density_of_states_microvolt_per_K": {"300 K": 16, "600 K": 13, "900 K": 10}, "undoped_seebeck_coefficient_by_axis_microvolt_per_K": {"best conducting": {"300 K": -15, "600 K": -17, "900 K": -20}, "second": {"300 K": -25, "600 K": -42, "900 K": -48}, "third": {"300 K": 18, "600 K": 42, "900 K": 62}}, "undoped_conductivity_over_relaxation_time_1e18_per_ohm_m_s": {"300 K": 46, "600 K": 52, "900 K": 59}, "undoped_conductivity_over_relaxation_time_by_axis_1e18_per_ohm_m_s": {"best conducting": {"300 K": 66, "600 K": 75, "900 K": 84}, "second": {"300 K": 37, "600 K": 42, "900 K": 48}, "third": {"300 K": 36, "600 K": 40, "900 K": 45}}, "undoped_carriers_of_each_sign_per_cm3": {"300 K": 5e+20, "600 K": 6.7e+20, "900 K": 9e+20}, "fermi_level_below_the_valence_band_top_eV": {"300 K": [0.22, 0.22, 0.23, 0.31], "600 K": [0.22, 0.23, 0.23, 0.3], "900 K": [0.23, 0.23, 0.24, 0.3]}, "conductivity_mass_in_electron_masses": {"300 K": [0.57, 0.58, 0.59, 0.74], "600 K": [0.67, 0.67, 0.68, 0.8], "900 K": [0.8, 0.8, 0.81, 0.91]}, "seebeck_mass_in_electron_masses": {"300 K": [1.1, 1.1, 1.1, 1.5], "600 K": [1.2, 1.2, 1.2, 1.4], "900 K": [1.3, 1.3, 1.3, 1.4]}, "highest_power_factor_over_relaxation_time_1e10_W_per_m_K2_s": {"300 K": 1.7, "600 K": 2.6, "900 K": 2.7}, "doping_at_that_power_factor_per_cm3": {"300 K": 1e+21, "600 K": 1e+21, "900 K": 1e+21}, "seebeck_coefficient_at_that_power_factor_microvolt_per_K": {"300 K": 18, "600 K": 22, "900 K": 21}, "overlap_of_these_bands_eV": 0.37}, "ground_state": {"method": "r²SCAN", "program": "dft", "energy_above_hull_meV_per_atom": 0, "magnetic_order": "none"}, "notes_on_the_results": {"notes": ["The undoped crystal's own electrons and holes change the coefficient by 10 μV/K or more up to 10²¹ per cm³ at 300 K, up to 10²¹ at 600 K and up to 10²¹ at 900 K, and the second set's often at heavier doping and lower temperature too. Those values, of which some even have their sign reversed, hang on the overlap, and on giving electrons and holes the same relaxation time. r²SCAN can close a real gap. HSE06 gives these bands no gap.", "The bands have an overlap of 0.37 eV, against an overlap of 0.42 eV without spin–orbit coupling. A narrow gap or an overlap can change much with the method, and these results with it. r²SCAN puts empty f bands too low and filled ones too high, so these results would be unreliable if the narrow f bands of Th lay near a band edge, which this calculation doesn't tell.", "Within 0.3 eV of their top, the valence bands have maxima at a point near k = (0.89, 0.17, −0.38) (4 valleys). Here k is in the reciprocal axes of the conventional cell. Valleys with a barrier of under 15 meV between them count as one.", "If the real crystal has a gap, even HSE06 may leave it too narrow or closed, since the structure was relaxed without one, which can move the bonds that set it.", "The undoped values hang on the overlap, and the coefficient above all on the assumption that electrons and holes have the same relaxation time. At 300, 600 and 900 K the two sets disagree even in its sign, so the bands alone don't settle it.", "The highest power factor is sought among the dopings of 10¹⁷ to 10²¹ per cm³ that give the coefficient the carriers' own sign, and leave the Fermi level within 0.5 eV of the overlap. At 300, 600 and 900 K it is still rising at one of those limits. At 300, 600 and 900 K its coefficient is under 100 μV/K in size, so the carriers' own conduction of heat would leave a poor thermoelectric."]}, "run_times": {"this_property": ["r²SCAN+SOC single point with band energies, 3 runs (7 atoms, 400 k-points): from 13 s (bands at 82 k-points) to 66 s (bands at 307 k-points) on 16 vCPUs, summing to 1.7 min.", "BoltzTraP2, band interpolation and Boltzmann transport (7 atoms, 8 bands, 619 irreducible k-points): 10 s on 4 vCPUs (AMD EPYC).", "BoltzTraP2, band interpolation and search for valleys (7 atoms, 8 bands, 619 irreducible k-points): 7 s on 4 vCPUs (AMD EPYC).", "Together these used 28 vCPU-minutes."]}}